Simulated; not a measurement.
{"step": "Al(CH3)2(Cp)* → Al(CH3)2* + (Cp)*", "abbreviations": {"Cp": "cyclopentadienyl, C5H5"}, "face": "D0₂₃-ZrAl₃(110)", "about": "Part of a network of reactions for the thermal atomic layer deposition of ZrAl3 on itself. The slab was cut from the crystal at rev-vdW-DF2's lattice (a = 4.007, c = 17.296 Å), and is 8.6 Å thick, with its lowest 57% of atoms held and Al outermost. In rev-vdW-DF2 it had the lowest surface energy of 26 endings of 5 low-index faces that aren't polar, each in its smallest cell, at chemical potentials midway between those of the film's equilibria with its two neighbouring solids. In rev-vdW-DF2's tests of this slab with Cl, CO and an adatom, a finer k-mesh than the energies' moved an energy of adsorption by up to 0.03 eV (1.9%), a wider cell (where the site was the same) by 0.01 eV (0.7%), and more held layers by 0.05 eV (3.6%), where the percentages are of those energies' mean size. The film is taken to be this form of the crystal, though it may grow in another, or be amorphous.", "method": "Plane-wave PAW DFT in our DFT code. rev-vdW-DF2 made the structures and vibrations, from starts that learned potentials proposed, and r²SCAN+rVV10, optB88-vdW and RPBE are single points on those structures. optB88-vdW is close kin to rev-vdW-DF2, so their agreement shows little, and RPBE has no dispersion, so it binds large fragments too weakly. A star marks what is adsorbed. Each fragment is alone in its cell on a clean face, where a film that grows is crowded and rough. Energies are electronic, with no zero-point energy unless they say so. The slab is Al66Zr18, with its lowest 48 atoms held, in a cell of 1.47 nm² by 25 Å, with a dipole correction. Its k-mesh is 2×2 shifted for structures and 3×3 shifted for energies, which are extrapolated from a Gaussian smearing of 0.2 eV. Each energy had a search for lower electronic states. rev-vdW-DF2's also tested for a magnet, and the other methods have spin only where it found one. Wavenumbers are with the slab held still, so by the reduced mass the stretch of a bond to one of its atoms is too low, by up to about half where that atom is much the lighter. Reactants and products are each at their lowest found, and apart, from runs that aren't among those timed here. Free molecules and solids were relaxed in rev-vdW-DF2 too, in cells and meshes of their own, and each method has one cutoff for them and the slab. Atoms count as bonded within 1.22 times the sum of their covalent radii plus 0.1 Å, and hollows of different stacking aren't told apart.", "search": "The learned potential PET-MAD began 32 scans, and refined the lowest, which it also tried at 24 other places. Another learned potential climbed from 32 copies of the lowest tops. A second search began from a low pose of Al(CH3)2(Cp)* that DFT had relaxed, and DFT also tried pulling that apart. DFT tried 5 of the lowest paths, and a lower one may exist. Moves between sites and conformers are taken to be faster than the step. One calculator jumped between all these structures, which is the likely cause of any warning on its trajectory's energy.", "known_errors": ["Against 15 barriers of small molecules on Ru, Rh, Ir and NiAl, derived from measurements (three are those of functionals that match molecular beams, one of them RPBE), the mean absolute error was 0.41 eV (46% of the mean size) in rev-vdW-DF2, 0.50 (55%) in r²SCAN+rVV10, 0.35 (39%) in optB88-vdW and 0.16 (18%) in RPBE. On average rev-vdW-DF2 put the 7 from the gas 0.56 eV (77%) too low, the 5 splittings on the surface 0.29 eV (31%) too low and the 3 recombinations 0.28 eV (22%) too high. In rev-vdW-DF2, 29 differences between them of over 0.2 eV (0.87 on average) were 58% off, and 86% had the right sign. So rev-vdW-DF2 missed our pass mark (0.2 eV and 25%, with differences under 50% off and 85% right in sign). RPBE met it. Trends between faces are barely tested. No measured case had a halogen, a precursor or a large ligand, or was on Mo or a silicide.", "In all 26 whole reactions that were checked against tabulated enthalpies (of metal halides, carbonyls and RuO₄), all four methods put the way from the gaseous precursor to the film too far uphill, by a mean 1.6 to 1.9 eV a molecule (47% to 57% of the mean size). Their spread doesn't show this error, and how it's shared among the steps is unknown.", "A random 162 steps were searched again on PET-MAD alone, about three times as hard and from another seed. In rev-vdW-DF2 its top was over 0.1 eV lower (about 14% of a typical barrier) in 24, and that much higher in 11. Only 10 of the lower ones were converged saddles that lead to the products, and those were at most 0.5 eV lower.", "As a test of the program alone, VASP made r²SCAN+rVV10 single points on the same structures for 1099 steps of smaller fragments without spin. Its barriers differed from our DFT code's by a mean 0.004 eV (0.6% of their mean size), and by at most 0.03."], "outcome": "The top is a saddle that was converged on DFT's forces, with a negative curvature along its mode. DFT relaxations from its two sides gave the structures before and after it. Those could stop at 0.05 eV/Å, so either may be a shelf and no true minimum.", "top_above_the_reactants_eV": {"r²SCAN+rVV10": 0.48, "optB88-vdW": 0.4, "RPBE": 0.36}, "top_above_the_free_molecule_eV": {"r²SCAN+rVV10": -1.11, "optB88-vdW": -0.98, "RPBE": 0.23, "signs": "differ, but only by RPBE's"}, "reaction_energy_eV": {"rev-vdW-DF2": -0.19, "r²SCAN+rVV10": -0.16, "optB88-vdW": -0.2, "RPBE": -0.45, "range": "0.29 eV, 116% of their mean size (0.04 eV without RPBE)", "signs": "agree"}, "rates": {"about": "By transition-state theory, at kT/h over the highest in free energy of the top and the two sides, with no tunnelling, diffusion or count of equivalent paths. Where two fragments meet, a constant is per site, and is to be multiplied by both coverages. The adsorbate's atoms vibrate harmonically on a rigid slab, with imaginary modes and those under 50 cm⁻¹ raised to that, which understates the entropy of what is loosely bound.", "°C": [200, 300, 400], "forward": {"rev-vdW-DF2_zero_point_change_to_the_top_eV": -0.03, "rev-vdW-DF2_prefactor_over_the_top_at_300_°C_per_s": "4.5e+12", "log10_rate_constant_per_s": {"rev-vdW-DF2": [8.5, 9.3, 9.8], "r²SCAN+rVV10": [7.9, 8.7, 9.3], "optB88-vdW": [8.6, 9.4, 9.9], "RPBE": [9.1, 9.8, 10.2], "range": [1.2, 1.1, 0.9], "range_without_RPBE": [0.7, 0.7, 0.6]}}, "backward": {"rev-vdW-DF2_zero_point_change_to_the_top_eV": -0.01, "rev-vdW-DF2_prefactor_over_the_top_at_300_°C_per_s": "3.5e+11", "log10_rate_constant_per_s": {"rev-vdW-DF2": [5.2, 6.3, 7.1], "r²SCAN+rVV10": [4.9, 6.1, 6.9], "optB88-vdW": [5.2, 6.3, 7.1], "RPBE": [3.0, 4.5, 5.5], "range": [2.2, 1.8, 1.6], "range_without_RPBE": [0.3, 0.2, 0.2]}}, "from_the_gas": {"about": "Of an ideal gas that is trapped at every collision, and then either leaves or takes this step, on 15 sites a nm².", "collisions_per_site_and_s_at_10_Pa": [7300.0, 6600.0, 6100.0], "log10_chance_per_collision": {"rev-vdW-DF2": [0.0, 0.0, 0.0], "r²SCAN+rVV10": [0.0, 0.0, 0.0], "optB88-vdW": [0.0, 0.0, -0.1], "RPBE": [-9.1, -8.6, -8.2], "range": [9.1, 8.6, 8.2], "range_without_RPBE": [0.0, 0.0, 0.1]}}}, "in_rev-vdW-DF2": {"apart": {"Al(CH3)2(Cp)*": "Al to 2 Al and 1 Zr; C to 1 Al (×2)", "Al(CH3)2*": "Al to 3 Al and 1 Zr; C to 1 Al", "(Cp)*": "C to 1 Al (×2)"}, "along_the_path": {"before": {"eV_against_the_top_on_the_structures_mesh": -0.09, "parting_Al1–C18_Å": 2.23, "bonded": "Al to 2 Al and 1 Zr; C to 1 Al (×2)"}, "top": {"eV_against_the_top_on_the_structures_mesh": 0.0, "parting_Al1–C18_Å": 2.4, "bonded": "Al to 3 Al and 1 Zr; C to 1 Al (×2)"}, "after": {"eV_against_the_top_on_the_structures_mesh": -0.45, "parting_Al1–C18_Å": 3.6, "bonded": "Al to 3 Al and 1 Zr; C to 1 Al (×3)"}}, "at_the_top": {"bonds_to_the_slab_Å": {"Al1–Al(s)": [2.69, 2.85, 3.17], "Al1–Zr(s)": [2.86], "C6–Al(s)": [2.15], "C10–Al(s)": [2.32]}, "own_bonds_Å": {"Al1–C2": 2.01, "Al1–C6": 2.31, "C10–C12": 1.44, "C12–C14": 1.42, "C14–C16": 1.4, "Al1–C18": 2.4, "C10–C18": 1.45, "C16–C18": 1.42}, "bader_charge_e": -1.11, "bader_charges_e": {"Al1": 1.24, "C2": -0.68, "C6": -0.85, "C10": -0.36, "C12": -0.19, "C14": -0.07, "C16": -0.05, "C18": -0.32}, "work_function_eV": {"clean": 4.21, "with_it": 3.91}, "d_band_centre_of_the_bonded_atoms_when_clean_eV": 1.24, "largest_move_of_a_slab_atom_Å": 0.23, "wavenumbers_cm-1": "82i 50 62 81 107 128 139 153 182 188 196 225 240 259 270 369 526 552 561 579 611 628 660 708 732 741 779 818 841 872 967 995 1042 1059 1095 1173 1192 1231 1309 1339 1372 1387 1398 1399 1406 1421 2857 2896 2922 2962 2983 3013 3071 3074 3102 3107 3127"}}, "notes": ["No barrier was sought between the gas and its adsorbed state."], "run_times": ["a search for a fragment's poses with the learned potential PET-MAD (103 atoms): 996 s on 16 vCPUs (AMD EPYC).", "a search for a step's saddles with the learned potential PET-MAD, 2 runs (103 atoms): 2,591 to 2,710 s each on 16 vCPUs (Intel Xeon).", "rev-vdW-DF2 search for a saddle and its ends in our DFT code, with the learned potential PET-MAD choosing the steps, 5 runs (103 atoms): 475 to 2,917 s each on 16 vCPUs (Intel Xeon).", "rev-vdW-DF2 relaxation of a slab in our DFT code (84 atoms): 34 s on 16 vCPUs (Intel Xeon).", "rev-vdW-DF2 single point on a slab in our DFT code, with a search for lower electronic states, 3 runs (84 to 103 atoms): 63 to 381 s each on 16 vCPUs (AMD EPYC, Intel Xeon).", "r²SCAN+rVV10 single point on a slab in our DFT code, with a search for lower electronic states, 2 runs (84 to 103 atoms): 99 to 296 s each on 16 vCPUs (AMD EPYC, Intel Xeon).", "optB88-vdW single point on a slab in our DFT code, with a search for lower electronic states, 2 runs (84 to 103 atoms): 56 to 78 s each on 16 vCPUs (AMD EPYC, Intel Xeon).", "RPBE single point on a slab in our DFT code, with a search for lower electronic states, 2 runs (84 to 103 atoms): 31 to 71 s each on 16 vCPUs (AMD EPYC, Intel Xeon).", "searches for saddles and their ends with a learned potential, and not DFT (103 atoms): 44 s on one shared H100.", "rev-vdW-DF2 relaxation of a held top in our DFT code, with the learned potential PET-MAD choosing the steps, 2 runs (103 atoms): 54 to 168 s each on 16 vCPUs (AMD EPYC, Intel Xeon).", "rev-vdW-DF2 force constants of an adsorbate by finite differences in our DFT code, 4 runs (103 atoms): 325 to 906 s each on 16 vCPUs (AMD EPYC, Intel Xeon)."]}